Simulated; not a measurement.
{"formula": "Sr3CuFe2O8", "space_group": "Pmm2", "property": "magnetic moments under pressure", "method": {"name": "r²SCAN+U (U = 2.5 eV on Fe), from cells of slightly less and more volume with the shape and atoms relaxed, at 0 K", "program": "dft", "known_error": "In our tests of r²SCAN on three strongly magnetic metals, the net moment's fall with pressure was within 12% of the measured one in two of them, but three times too small in YFe₂, and in 29 crystals whose d ln m/d ln V was 1 or more, another meta-GGA found no magnetic order in half, and typically differed by a factor of two in the rest."}, "notes": ["The remaining notes are on the crystal's structure and ground state.", "r²SCAN binds monovalent Cu in oxides too weakly against divalent Cu and the metal, by about 0.1 eV for each Cu atom in our test against measurement. So it makes Cu₂O unstable against CuO and Cu, though the real one is stable.", "r²SCAN+U can choose the wrong magnetic order, or give one to a crystal that really has none."], "caution": "The crystal's structure or ground state is in some doubt; see the notes after the results.", "structure": {"cell": {"a": 3.84, "b": 11.77, "c": 3.764}, "sites": [["Sr", "1a", 0, 0, 0], ["Sr", "2g", 0, 0.3271, 0.0011], ["Cu", "1d", 0.5, 0.5, 0.507], ["Fe", "2h", 0.5, 0.1663, 0.5], ["O", "1b", 0, 0.5, 0.537], ["O", "1c", 0.5, 0, 0.4997], ["O", "2g", 0, 0.1684, 0.5011], ["O", "2h", 0.5, 0.1715, 0.9999], ["O", "2h", 0.5, 0.3431, 0.4946]], "relaxed_in": "r²SCAN+U (U = 2.5 eV on Fe)", "starting_structure": "a calculated one, made by putting other elements into a structure from the Materials Project or the Crystallography Open Database and relaxing it with the learned potential PET-OMat"}, "values": {"log_moment_slope_with_log_volume": null, "hydrostatic_bulk_modulus_GPa": null}, "ground_state": {"method": "r²SCAN+U", "program": "dft", "energy_above_hull_meV_per_atom": 22, "magnetic_order": "antiferromagnetic"}, "notes_on_the_results": {"notes": ["Under pressure the structure rearranges, with atoms moving by up to 0.13 Å, so the numbers that follow may be far off, and don't count as results. With 2% less and more volume (steps of 0.02 in ln V), and the shape and atoms relaxed, in the same magnetic order, the pressure changes by +2.87 and −2.51 GPa, which is a bulk modulus of 134 GPa. Each 1% of volume changes a by 0.20%, b by 0.41% and c by 0.40%. The integral of the spin density's size, which is 0.61 μB per atom, changes by −0.69% when squeezed and by +0.73% when stretched, so d ln m/d ln V is 0.35.", "The remaining notes are on the crystal's structure and ground state.", "Against the structure on which the magnetic orders were first compared, the lowest one's relaxation strains the crystal by up to 1.4% and shifts atoms by up to 0.13 Å.", "The crystal comes out as a metal with its U, which suits insulators: a U favours moments, and an order of charges or orbitals that would open a gap can be missed."]}, "run_times": {"this_property": ["r²SCAN+U relaxation in a fixed cell, 8 runs (14 atoms, 486 k-points, spin-polarised): from 80 s (3 steps) to 3.2 min (5 steps) on 16 vCPUs (AMD EPYC), summing to 18 min."]}}